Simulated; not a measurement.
{"formula": "C10H17BN4O5", "space_group": "P2_1", "property": "electric field gradients and quadrupole couplings", "method": {"name": "r²SCAN+rVV10", "program": "dft", "known_error": "In our tests on 74 crystals, 83 quadrupole couplings of various elements lay typically 10% from the measured ones, and within 25% four times in five, though small ones can be far off."}, "notes": ["The gradients are for atoms at rest. Vzz is the tensor's principal value of largest size. A coupling is the size of eQVzz/h, for the isotope's tabulated quadrupole moment Q (Stone, IAEA, INDC(NDS)-0833, 2021). A site's number counts its element's sites in the structure's order.", "Our tests had no ²H, and no ¹⁴N in a molecule. Where water or a CH₃, NH₃ or NH₄ group turns, a measured coupling is an average, and can be far smaller.", "The remaining notes are on the crystal's structure and ground state.", "In a crystal of molecules, the gap in r²SCAN+rVV10 was typically 35 to 45% narrower than by G₀W₀ in our tests."], "caution": "Some of these results are doubtful; see the notes after them.", "values": {"sites": {"C1": {"Vzz_1e21_V_per_m2": -3.82, "asymmetry": 0.77}, "C2": {"Vzz_1e21_V_per_m2": 3.94, "asymmetry": 0.21}, "C3": {"Vzz_1e21_V_per_m2": 3.02, "asymmetry": 0.87}, "C4": {"Vzz_1e21_V_per_m2": -1.25, "asymmetry": 0.69}, "C5": {"Vzz_1e21_V_per_m2": 1.99, "asymmetry": 0.84}, "C6": {"Vzz_1e21_V_per_m2": -5.92, "asymmetry": 0.09}, "C7": {"Vzz_1e21_V_per_m2": 4.28, "asymmetry": 0.1}, "C8": {"Vzz_1e21_V_per_m2": -3.98, "asymmetry": 0.73}, "C9": {"Vzz_1e21_V_per_m2": 3.2, "asymmetry": 0.38}, "C10": {"Vzz_1e21_V_per_m2": 0.95, "asymmetry": 0.74}, "H1": {"Vzz_1e21_V_per_m2": 1.92, "asymmetry": 0.11, "isotope": "2H", "quadrupole_coupling_size_MHz": 0.133, "highest_NQR_line_MHz": 0.103}, "H2": {"Vzz_1e21_V_per_m2": 2.77, "asymmetry": 0.07, "isotope": "2H", "quadrupole_coupling_size_MHz": 0.192, "highest_NQR_line_MHz": 0.147}, "H3": {"Vzz_1e21_V_per_m2": 2.65, "asymmetry": 0.09, "isotope": "2H", "quadrupole_coupling_size_MHz": 0.183, "highest_NQR_line_MHz": 0.142}, "H4": {"Vzz_1e21_V_per_m2": 3.39, "asymmetry": 0.14, "isotope": "2H", "quadrupole_coupling_size_MHz": 0.234, "highest_NQR_line_MHz": 0.184}, "H5": {"Vzz_1e21_V_per_m2": 2.7, "asymmetry": 0.09, "isotope": "2H", "quadrupole_coupling_size_MHz": 0.187, "highest_NQR_line_MHz": 0.144}, "H6": {"Vzz_1e21_V_per_m2": 2.56, "asymmetry": 0.08, "isotope": "2H", "quadrupole_coupling_size_MHz": 0.177, "highest_NQR_line_MHz": 0.136}, "H7": {"Vzz_1e21_V_per_m2": 1.86, "asymmetry": 0.07, "isotope": "2H", "quadrupole_coupling_size_MHz": 0.128, "highest_NQR_line_MHz": 0.099}, "H8": {"Vzz_1e21_V_per_m2": 3.26, "asymmetry": 0.11, "isotope": "2H", "quadrupole_coupling_size_MHz": 0.225, "highest_NQR_line_MHz": 0.175}, "H9": {"Vzz_1e21_V_per_m2": 3.11, "asymmetry": 0.15, "isotope": "2H", "quadrupole_coupling_size_MHz": 0.215, "highest_NQR_line_MHz": 0.17}, "H10": {"Vzz_1e21_V_per_m2": 2.87, "asymmetry": 0.11, "isotope": "2H", "quadrupole_coupling_size_MHz": 0.198, "highest_NQR_line_MHz": 0.154}, "H11": {"Vzz_1e21_V_per_m2": 2.8, "asymmetry": 0.02, "isotope": "2H", "quadrupole_coupling_size_MHz": 0.193, "highest_NQR_line_MHz": 0.146}, "H12": {"Vzz_1e21_V_per_m2": 2.57, "asymmetry": 0.04, "isotope": "2H", "quadrupole_coupling_size_MHz": 0.177, "highest_NQR_line_MHz": 0.135}, "H13": {"Vzz_1e21_V_per_m2": 2.61, "asymmetry": 0.03, "isotope": "2H", "quadrupole_coupling_size_MHz": 0.181, "highest_NQR_line_MHz": 0.137}, "H14": {"Vzz_1e21_V_per_m2": 3.24, "asymmetry": 0.17, "isotope": "2H", "quadrupole_coupling_size_MHz": 0.224, "highest_NQR_line_MHz": 0.177}, "H15": {"Vzz_1e21_V_per_m2": 2.86, "asymmetry": 0.2, "isotope": "2H", "quadrupole_coupling_size_MHz": 0.198, "highest_NQR_line_MHz": 0.158}, "H16": {"Vzz_1e21_V_per_m2": 3.43, "asymmetry": 0.09, "isotope": "2H", "quadrupole_coupling_size_MHz": 0.237, "highest_NQR_line_MHz": 0.183}, "H17": {"Vzz_1e21_V_per_m2": 2.75, "asymmetry": 0.02, "isotope": "2H", "quadrupole_coupling_size_MHz": 0.19, "highest_NQR_line_MHz": 0.143}, "B": {"Vzz_1e21_V_per_m2": 1.6, "asymmetry": 0.92, "Vzz_axis": "at 79° to the line to its nearest atom, an H", "isotope": "11B", "quadrupole_coupling_size_MHz": 1.57, "highest_NQR_line_MHz": 0.89}, "O1": {"Vzz_1e21_V_per_m2": 15.3, "asymmetry": 0.98, "isotope": "17O", "quadrupole_coupling_size_MHz": 9.49, "highest_NQR_line_MHz": 2.52}, "O2": {"Vzz_1e21_V_per_m2": 18.1, "asymmetry": 0.99, "isotope": "17O", "quadrupole_coupling_size_MHz": 11.2, "highest_NQR_line_MHz": 2.97}, "O3": {"Vzz_1e21_V_per_m2": -12.2, "asymmetry": 0.85, "isotope": "17O", "quadrupole_coupling_size_MHz": 7.54, "highest_NQR_line_MHz": 2.05}, "O4": {"Vzz_1e21_V_per_m2": -14.0, "asymmetry": 0.45, "isotope": "17O", "quadrupole_coupling_size_MHz": 8.69, "highest_NQR_line_MHz": 2.51}, "O5": {"Vzz_1e21_V_per_m2": -16.0, "asymmetry": 0.98, "isotope": "17O", "quadrupole_coupling_size_MHz": 9.9, "highest_NQR_line_MHz": 2.63}, "N1": {"Vzz_1e21_V_per_m2": 5.08, "asymmetry": 0.71, "isotope": "14N", "quadrupole_coupling_size_MHz": 2.51, "highest_NQR_line_MHz": 2.33}, "N2": {"Vzz_1e21_V_per_m2": -6.31, "asymmetry": 0.08, "isotope": "14N", "quadrupole_coupling_size_MHz": 3.12, "highest_NQR_line_MHz": 2.4}, "N3": {"Vzz_1e21_V_per_m2": -5.79, "asymmetry": 0.58, "isotope": "14N", "quadrupole_coupling_size_MHz": 2.86, "highest_NQR_line_MHz": 2.56}, "N4": {"Vzz_1e21_V_per_m2": -7.93, "asymmetry": 0.17, "isotope": "14N", "quadrupole_coupling_size_MHz": 3.92, "highest_NQR_line_MHz": 3.11}}}, "structure": {"cell": {"a": 6.805, "b": 7.914, "c": 11.763, "beta": 93.96}, "sites": [["C", "2a", 0.0547, 0, 0.3873], ["C", "2a", 0.1086, 0.4194, 0.9574], ["C", "2a", 0.1524, 0.0135, 0.5862], ["C", "2a", 0.1998, 0.0209, 0.4705], ["C", "2a", 0.1881, 0.484, 0.4761], ["C", "2a", 0.2195, 0.6386, 0.2313], ["C", "2a", 0.2633, 0.4433, 0.8731], ["C", "2a", 0.2936, 0.4403, 0.6776], ["C", "2a", 0.3048, 0.6249, 0.8392], ["C", "2a", 0.3981, 0.5981, 0.7257], ["H", "2a", 0.0302, 0.9539, 0.801], ["H", "2a", 0.0801, 0.9992, 0.2976], ["H", "2a", 0.0869, 0.2849, 0.9739], ["H", "2a", 0.1552, 0.9172, 0.1223], ["H", "2a", 0.1643, 0.4779, 0.0374], ["H", "2a", 0.1655, 0.6946, 0.8272], ["H", "2a", 0.2202, 0.3542, 0.2627], ["H", "2a", 0.2352, 0.0253, 0.968], ["H", "2a", 0.2702, 0.0365, 0.7527], ["H", "2a", 0.3509, 0.0397, 0.4514], ["H", "2a", 0.3851, 0.7053, 0.6676], ["H", "2a", 0.4014, 0.3863, 0.9083], ["H", "2a", 0.3935, 0.3537, 0.6383], ["H", "2a", 0.4349, 0.0303, 0.645], ["H", "2a", 0.4071, 0.8268, 0.9212], ["H", "2a", 0.4433, 0.0976, 0.9599], ["H", "2a", 0.446, 0.0702, 0.2551], ["B", "2a", 0.1096, 0.4732, 0.2656], ["O", "2a", 0.0742, 0.9988, 0.0772], ["O", "2a", 0.2036, 0.3611, 0.7674], ["O", "2a", 0.344, 0.0287, 0.917], ["O", "2a", 0.3626, 0.48, 0.4564], ["O", "2a", 0.4304, 0.7032, 0.9238], ["N", "2a", 0.0396, 0.4935, 0.3899], ["N", "2a", 0.1345, 0.4765, 0.5873], ["N", "2a", 0.294, 0.0253, 0.6684], ["N", "2a", 0.2983, 0.7601, 0.2035]], "relaxed_in": "r²SCAN+rVV10", "starting_structure": "a measured one from the Crystallography Open Database"}, "ground_state": {"method": "r²SCAN+rVV10", "program": "dft", "energy_above_hull_meV_per_atom": 252, "magnetic_order": "none"}, "notes_on_the_results": {"notes": ["By Löwdin's projections, B's p orbital along the axis of Vzz holds 0.62 electrons, and the two across it 0.93 each on average. These counts move charge from anions to cations, so they compare only between sites with like neighbours, and to about 0.03 electron. In our tests such counts followed large changes of a gradient, but not always those of about 10%.", "Where the asymmetry is near 1, Vzz's sign and axis say little.", "The remaining notes are on the crystal's structure and ground state.", "Its volume ends 6% smaller than in the measured structure from which it began. The calculation leaves out thermal and zero-point expansion."]}, "run_times": {"this_property": ["r²SCAN+rVV10 single point with electric field gradients (74 atoms, 72 k-points): 30 s on 16 vCPUs (AMD EPYC).", "r²SCAN+rVV10 single point (74 atoms, 72 k-points): 69 s on 16 vCPUs (AMD EPYC).", "Together these used 26 vCPU-minutes."]}}